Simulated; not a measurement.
{"formula": "Sn8Bi", "space_group": "I4/mmm", "property": "optical response and colour of a metal", "method": {"name": "r²SCAN", "program": "dft", "known_error": "In our tests on 21 metals, its reflectance near 633 nm missed the measured one by 4 percentage points in the median, but by 19 to 28 in copper, TiN and AuAl₂, and in an earlier test by 38 in VN."}, "notes": ["The spectrum is that of independent particles, without local fields or spin–orbit coupling. The free electrons' damping isn't calculated, but taken as 0.1 eV. The transitions between bands are smeared by 0.1 eV, and their lifetimes, which would smooth peaks and dips, are left out.", "A reflectance is a flat surface's at normal incidence, and the colour is that of its mirror reflection in daylight. They and ε are means over polarisations. The film is free-standing and has that mean ε, and the sunlight is AM1.5G. The sphere is far smaller than the wavelength, and a value for a range is a mean over photon energy. The dip is the lowest clear local minimum from 390 to 750 nm, and its place is only rough.", "The lowest plasmon is taken as the first energy at which ε₁ rises through zero with an ε₂ under 2, or under 5 if that zero is sharp. The strongest peak of energy loss can lie far higher. Over 8 eV ε₁ often grazes zero, so the plasmon can be many eV wide, and another zero could have counted. Its energy hasn't been tested against measurement.", "The remaining notes are on the crystal's structure and ground state.", "r²SCAN puts grey tin, the reference for Sn, about 0.1 eV per atom too far below white tin, the metal (against the real difference in Mehl et al., arXiv:2010.07168). So a metal's formation energy can be about 0.1 eV too high for each Sn atom, as our fit to measured intermetallics also finds, with a wide scatter. That changes its energy above the hull only where elemental Sn is a competing phase."], "values": {"unscreened_plasma_energy_of_free_electrons_eV": 9.48, "least_unscreened_plasma_energy_over_polarisations_eV": 8.99, "polarisation_of_plasmon_and_onset": "along c", "lowest_plasmon_eV": 13.21, "interband_onset_eV": null, "reflectance_percent": {"450 nm": 85, "550 nm": 83, "633 nm": 86, "650 nm": 86}, "permittivity_at_633_nm": {"ε1": -41, "ε2": 22}, "dip_in_reflectance": {"wavelength_nm": 520, "reflectance_percent": 82}, "interband_ε2": {"0.5 eV": 131, "0.75 eV": 47, "1 eV": 33, "1.25 eV": 28, "1.5 eV": 33, "2 eV": 20, "3 eV": 8.2, "5 eV": 2.2}, "plasmonic_quality_−ε1/ε2_at_633_nm": 1.8, "colour_CIELAB": {"L*": 94, "a*": 2, "b*": 0, "C*": 2}, "sunlight_absorbed_by_an_opaque_piece_percent": 13, "daylight_through_a_10_nm_film_percent": 12, "width_of_hyperbolic_range_eV": 0.0, "absorption_of_a_small_sphere_in_water_um2_per_um3": {"400 to 700 nm": 5.0, "700 to 1350 nm": 1.3}, "mean_interband_ε2_from_800_to_2500_nm": 43}, "structure": {"cell": {"a": 12.221, "c": 3.343}, "sites": [["Sn", "8h", 0.3306, 0.3306, 0], ["Sn", "8i", 0.3336, 0, 0], ["Bi", "2a", 0, 0, 0]], "relaxed_in": "r²SCAN", "starting_structure": "a calculated one from the Alexandria database"}, "ground_state": {"method": "r²SCAN", "program": "dft", "energy_above_hull_meV_per_atom": 233, "magnetic_order": "none"}, "notes_on_the_results": {"notes": ["The free electrons' plasma energy is 9.48 eV (9.0 across c and 10.4 along c). The plasmon is given for light polarised along c, where the crystal conducts best. With the transitions between bands, the lowest plasmon lies at 13.21 eV, where that polarisation's ε₁ rises through zero and ε₂, with the free electrons' part, is 0.18.", "Up to 8 eV, the mean ε₂ of the transitions between bands has a local peak of 2.8 at 5.2 eV. For light polarised along c, the ε₂ of the transitions between bands is already over 1 at 0.3 eV, the lowest energy that is looked at, so no onset is given. A clear window, in which it stays under 1 just above the plasmon, is looked for only where the plasmon lies under 5 eV.", "At 633 nm, depending on the polarisation, it reflects 85% across c and 89% along c, a contrast of 4 points.", "The absorption of a small sphere of it in water has no strong, clear peak between 0.5 and 5 eV, but rises to 99 μm² per μm³ by 5 eV. The sphere's plasmon needs ε₁ near −3.5 and a small ε₂."]}, "run_times": {"this_property": ["r²SCAN single point with independent-particle optics (9 atoms, 375 k-points, 138 bands, k·p interpolation between the k-points): 2.9 min on 4 vCPUs (AMD EPYC)."]}}